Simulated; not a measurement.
{"formula": "SiO2", "space_group": "C222_1", "property": "orbital make-up of the electronic states", "method": {"name": "r²SCAN, with Löwdin's projections of the states", "program": "our DFT code", "known_error": "In our tests on 61 crystals, our DFT code and VASP agreed within 0.05 eV on a centre and 1 point on a share nine times in ten, but another choice of orbitals often changes a share by 10 to 60% of itself, and typically moves a centre by 0.1 eV, or by 0.3 for an early metal's d and 0.7 for a metal's p."}, "notes": ["Our DFT code projects the states on free atoms' orbitals, made orthogonal by Löwdin's method, and our own script averages over energy, so counts and shares are approximate.", "A shell's centre is the mean energy of the middle 80% of its filled states, over all its element's atoms, and its marks are the means around their 10% and 90% points. Its count includes its share of the bonds, so a formally empty shell has one too.", "What a shell has below the lowest energy that is counted, as in the 2s bands of N, O and F, is left out, so its count can be short.", "Energies are from the valence-band top, and states are counted down to −12 eV. A shell may have gaps between its marks, so its centre is a mean and needn't be a level. Weight in a distant band can pull a mark far out, and the centre too.", "The shares of the highest filled and the lowest empty state are means over any states that are degenerate with them. Those within 0.3 eV can differ, since a flatter band nearby can outweigh that state.", "The remaining notes are on the crystal's structure and ground state.", "The gap in r²SCAN is typically 20 to 30% too narrow, by our tests."], "caution": "Some of these results are doubtful; see the notes after them.", "structure": {"cell": {"a": 4.933, "b": 8.82, "c": 8.209}, "sites": [["Si", "8c", 0.0906, 0.1639, 0.4372], ["O", "4a", 0.809, 0, 0], ["O", "4b", 0, 0.1542, 0.25], ["O", "8c", 0.161, 0.2181, 0.9515]], "relaxed_in": "r²SCAN", "starting_structure": "a calculated one from the Materials Project"}, "values": {"filled_shells": {"Si 3p": {"electrons_per_atom": 0.9, "centre_eV": -4.61, "lower_mark_eV": -6.8, "upper_mark_eV": -1.8}, "O 2p": {"electrons_per_atom": 5.2, "centre_eV": -2.72, "lower_mark_eV": -6.8, "upper_mark_eV": -0.5}}, "shares_within_0.3_eV_of_the_valence_band_top_percent": {"O 2p": 98, "Si 3p": 1, "the rest": 1}, "shares_within_0.3_eV_of_the_conduction_band_bottom_percent": {"Si 3p": 6, "O 2p": 2, "the rest": 91}, "shares_of_the_highest_filled_state_percent": {"O 2p": 99, "the rest": 1}, "shares_of_the_lowest_empty_state_percent": {"O 2p": 1, "the rest": 99}}, "ground_state": {"method": "r²SCAN", "program": "our DFT code", "energy_above_hull_meV_per_atom": 9, "magnetic_order": "none"}, "notes_on_the_results": {"notes": ["The rest of the states lies in shells that aren't named, such as most elements' outer s, or in no orbital, as between the atoms. At the conduction-band bottom it is so large that the named shells are a poor description.", "The remaining notes are on the crystal's structure and ground state.", "The crystal's relaxation began in space group P2_1 with 12 atoms in the primitive cell, and ended within 0.03 Å of the higher symmetry of space group C222_1.", "The crystal lies 9 meV per atom above another structure of this formula, a measured one (COD 9005017) in space group P3_221."]}, "run_times": {"this_property": ["Our DFT code, r²SCAN single point with density of states (12 atoms, 108 k-points, 1,183-point k-mesh for the density of states): 21 s on 16 vCPUs (AMD EPYC)."]}}